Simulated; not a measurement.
{"formula": "BaPt5Ge2", "space_group": "Immm", "property": "optical response and colour of a metal", "method": {"name": "r²SCAN", "program": "dft", "known_error": "In our tests on 21 metals, its reflectance near 633 nm missed the measured one by 4 percentage points in the median, but by 19 to 28 in copper, TiN and AuAl₂, and in an earlier test by 38 in VN."}, "notes": ["The spectrum is that of independent particles, without local fields or spin–orbit coupling. The free electrons' damping isn't calculated, but taken as 0.1 eV. The transitions between bands are smeared by 0.1 eV, and their lifetimes, which would smooth peaks and dips, are left out.", "A reflectance is a flat surface's at normal incidence, and the colour is that of its mirror reflection in daylight. They and ε are means over polarisations. The film is free-standing and has that mean ε, and the sunlight is AM1.5G. The sphere is far smaller than the wavelength, and a value for a range is a mean over photon energy.", "The lowest plasmon is taken as the first energy at which ε₁ rises through zero with an ε₂ under 2, or under 5 if that zero is sharp. The strongest peak of energy loss can lie far higher. Over 8 eV ε₁ often grazes zero, so the plasmon can be many eV wide, and another zero could have counted. Its energy hasn't been tested against measurement."], "structure": {"cell": {"a": 4.049, "b": 7.23, "c": 10.042}, "sites": [["Ba", "2a", 0, 0, 0], ["Pt", "2d", 0.5, 0, 0.5], ["Pt", "8l", 0, 0.1921, 0.3487], ["Ge", "4j", 0.5, 0, 0.2558]], "relaxed_in": "r²SCAN", "starting_structure": "a calculated one from the Open Quantum Materials Database"}, "values": {"unscreened_plasma_energy_of_free_electrons_eV": 3.86, "least_unscreened_plasma_energy_over_polarisations_eV": 2.94, "polarisation_of_plasmon_and_onset": "along b", "lowest_plasmon_eV": 13.73, "interband_onset_eV": null, "reflectance_percent": {"450 nm": 53, "550 nm": 55, "633 nm": 55, "650 nm": 55}, "permittivity_at_633_nm": {"ε1": -1.3, "ε2": 21}, "interband_ε2": {"0.5 eV": 45, "0.75 eV": 49, "1 eV": 34, "1.25 eV": 32, "1.5 eV": 25, "2 eV": 20, "3 eV": 10, "5 eV": 6.0}, "plasmonic_quality_−ε1/ε2_at_633_nm": 0.06, "colour_CIELAB": {"L*": 79, "a*": -1, "b*": 3, "C*": 3}, "sunlight_absorbed_by_an_opaque_piece_percent": 42, "daylight_through_a_10_nm_film_percent": 24, "width_of_hyperbolic_range_eV": 0.0, "absorption_of_a_small_sphere_in_water_um2_per_um3": {"400 to 700 nm": 18, "700 to 1350 nm": 5.2}, "mean_interband_ε2_from_800_to_2500_nm": 37}, "ground_state": {"method": "r²SCAN", "program": "dft", "energy_above_hull_meV_per_atom": 29, "magnetic_order": "none"}, "notes_on_the_results": {"notes": ["The free electrons' plasma energy is 3.86 eV (3.8 along a, 4.7 along b and 2.9 along c). The plasmon is given for light polarised along b, where the crystal conducts best. That polarisation's ε₁ first rises through zero at 1.67 eV, but with an ε₂ of 21 that is too damped to count as a plasmon. The lowest zero that is sharp, or has little loss, is the plasmon at 13.73 eV.", "For light polarised along b, the ε₂ of the transitions between bands is already over 1 at 0.3 eV, the lowest energy that is looked at, so no onset is given. A clear window, in which it stays under 1 just above the plasmon, is looked for only where the plasmon lies under 5 eV.", "At 633 nm, depending on the polarisation, it reflects 54% along a, 55% along b and 57% along c, a contrast of 3 points.", "The absorption of a small sphere of it in water has no strong, clear peak between 0.5 and 5 eV, but rises to 58 μm² per μm³ by 5 eV. The sphere's plasmon needs ε₁ near −3.5 and a small ε₂.", "From 3.83 eV to 5.07 eV, ε₁ is negative for one polarisation and positive for another, and that is the widest of several such stretches. But to count as hyperbolic it has to be larger in size than ε₂ in both, and no such range is 0.05 eV wide. Within that stretch it comes nearest at 4.00 eV, where ε is −0.81 + 8.6i along a, −1.0 + 8.6i along b and 0.90 + 5.8i along c."]}, "run_times": {"this_property": ["r²SCAN single point with independent-particle optics (8 atoms, 432 k-points, 74 empty bands, k·p interpolation between the k-points): 31 min on 4 vCPUs (Intel Xeon 6975P-C)."]}}